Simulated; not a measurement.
{"formula": "Ta4FeAs", "space_group": "P4/mcc", "property": "Bader charges", "method": {"name": "r²SCAN, with Bader's analysis of the density", "program": "our DFT code", "known_error": "In our tests on over 100 crystals, our DFT code's and VASP's mean charges of an element differed by 0.01 e in the median, and by about 0.3 e at most, in perchlorates, where our DFT code's match a calculation with all the electrons."}, "notes": ["A Bader charge is not an oxidation state: in a salt it's usually smaller, and in an alloy it also counts how the atoms share the space.", "Our own script averages the atoms' charges, and gives any maximum of the density on a bond between two like atoms of a non-metal or metalloid to those atoms.", "Electrons between the atoms, as in an electride, count as an atom's unless the density has a maximum there.", "The values leave out spin–orbit coupling.", "The remaining notes are on the crystal's structure and ground state.", "r²SCAN puts the magnetic metals Cr, Fe and Co too low in energy beside many of their compounds, so one that has been made can seem unstable, most of all where that element is among its competing phases."], "caution": "The crystal's structure or ground state is in some doubt; see the notes after the results.", "structure": {"cell": {"a": 6.152, "c": 5.155}, "sites": [["Ta", "8m", 0.1471, 0.3254, 0], ["Fe", "2a", 0, 0, 0.25], ["As", "2c", 0.5, 0.5, 0.25]], "relaxed_in": "r²SCAN", "starting_structure": "a calculated one, made by putting other elements into a structure from the Materials Project or the Crystallography Open Database and relaxing it with the learned potential PET-OMat"}, "values": {"mean_charges_e": {"Ta": 0.67, "Fe": -1.38, "As": -1.29}, "mean_basin_volumes_Å3": {"Ta": 16.3, "Fe": 14.1, "As": 18.2}}, "ground_state": {"method": "r²SCAN", "program": "our DFT code", "energy_above_hull_meV_per_atom": 79, "magnetic_order": "ferromagnetic", "kind_of_order_is_decided_in_this_method": false}, "notes_on_the_results": {"notes": ["The remaining notes are on the crystal's structure and ground state.", "The magnetic order is undecided, since the lowest states are too close to rank with confidence. DFT often gives a metal weak moments that the real one lacks, so this one's may not be real.", "The moments vanish in a run with spin–orbit coupling, so the magnetic order that is given may exist only without it."]}, "run_times": {"this_property": ["Our DFT code, r²SCAN single point with Bader charges (12 atoms, 432 k-points, spin-polarised): 76 s on 16 vCPUs (AMD EPYC)."]}}